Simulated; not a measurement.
{"material": "amorphous SiO₂/largely crystalline HfO₂ with an oxide layer of 75% Ge and 25% Al", "family": "dipole layers between amorphous silica and largely crystalline hafnia", "design": {"dopant": "Ge", "codopant": "Al", "share": 25}, "added_cations_1e14_per_cm2": {"Al": 1.81, "Ge": 5.44}, "method": "Learned potentials made this structure. NEP89 quenched the two films, and PET-MAD relaxed them, and then, with every mass set to 25 u, melted the middle of the stack at 5000 K, held it at 3200 K for 4.5 ps, cooled it to 1400 K in 9 ps and then to 100 K, and relaxed it. r²SCAN at 500 eV (PAW, Γ point, dipole correction) then relaxed it for up to 12 steps, towards 0.12 eV/Å. Atoms tagged 0 stayed where the potentials put them, and those tagged 2 moved as one body. The undoped stacks' and crystalline oxides' values were calculated beforehand in the DFT code, with the same PAW files. A threshold shift is the vacuum step of a blank, which is the same stack with a layer of HfO₂, less this stack's.", "check_against_measurements": "This method missed its check: for six elements, differences between mean shifts were 0.32 V off, where 0.25 was allowed and predicting no change gives 0.44. That supports a large change's direction, and not its size. The other quantities are unchecked. Measured with Al alone, in other stacks: +40 mV for each 10¹⁴/cm² (Suarez-Segovia et al., IEEE Electron Device Letters), and +0.12 V for 0.56 nm of its oxide (Zheng et al., IEEE Transactions on Electron Devices, 2022). No measured shift was compared for Ge.", "limits": "There is no silicon channel, gate metal or fixed charge, and the layer was put at the interface by hand. The potentials have no explicit long-range electrostatics. PET-MAD's energies favour large dipoles more than r²SCAN's do, so it probably exaggerates differences between layers. The slab's free faces can set its gap. The melt's height is fixed by an assumed volume for each oxide, which the added thickness mostly repeats.", "note": "This is one small glass. Its step scatters from glass to glass by 0.6 to 1.2 V, depending on the layer, so only the mean of many is a prediction. A state's shares are as the DFT code divides it among the atoms, and another division would give other shares.", "zero_of_the_shifts": "The blank only adds HfO₂ to HfO₂, which should shift nothing, yet its vacuum step lies 0.26 ± 0.05 V from that of the stack with no layer, for an unknown cause. So the zero of these shifts is unsure by about that much, and those from the blank were mostly more negative than the measured ones.", "threshold_shift_of_all_cells_V": {"mean": 0.017, "standard_error": 0.077, "cells": 126, "mean_from_the_stack_with_no_layer": 0.277}, "r2SCAN": {"vacuum_step_hafnia_less_silica_eV": -1.132, "slab_gap_eV": 4.191, "highest_filled_state_shares": {"Si": 0.0, "O": 0.96, "Hf": 0.04, "Al": 0.0, "Ge": 0.0}, "lowest_empty_state_shares": {"Si": 0.04, "O": 0.6, "Hf": 0.13, "Al": 0.01, "Ge": 0.23}, "threshold_shift_V": 0.28, "largest_force_left_eV_per_angstrom": 0.082, "dopants": {"Al": {"effective_coordination_number": 3.95, "oxygen_bond_angstrom": 1.752, "share_of_its_oxygens_on_Si": 0.14, "share_of_its_oxygens_on_Hf": 0.71}, "Ge": {"effective_coordination_number": 3.97, "oxygen_bond_angstrom": 1.744, "share_of_its_oxygens_on_Si": 0.42, "share_of_its_oxygens_on_Hf": 0.32}}, "Si_O_Si_bridges": 42, "oxygens_on_one_Si": 12, "O_O_bonds": 0}, "structure_from_the_learned_potentials": {"cell_angstrom": [10.5, 10.5, 29.0], "elements": "Si O Si O O O O O O Si O O O O Si Si O Si O Si O O O O Si O Si Si O O Si O O Si Si Si O O O Si O Si O O O Si Si Si Si O O O O O O O O O O O Si Si O O Si O O Si O O O O O O O Hf Hf O O Hf O O O Hf O O Hf O Hf O O Hf O Hf O O Hf Hf O O Hf O O Hf O O O O Hf Hf Hf O O O O O Hf O Hf O O O O O O O O Hf Hf O O O Hf Hf Hf O O O O O O Hf Hf O O Al Ge O Ge O O O O O Ge Ge O Ge O O Al O O O O Ge O", "tags": "00010100001101010001111001111001111101100101001000011001000111011110001111212111112121212121211111221211212122221112212222211211122122121222122211111111111111111111111", "positions_angstrom": [[9.522, 5.212, 6.442], [1.116, 10.161, 7.653], [8.882, 2.516, 6.435], [4.469, 10.072, 11.734], [2.77, 6.05, 5.61], [7.126, 1.271, 13.021], [8.828, 3.955, 5.658], [6.67, 3.954, 9.008], [2.35, 8.626, 5.728], [1.227, 9.735, 6.063], [0.936, 7.992, 12.805], [0.635, 2.952, 11.669], [7.623, 1.512, 6.168], [4.32, 8.259, 10.09], [9.323, 7.994, 6.382], [3.192, 4.569, 9.198], [2.025, 3.406, 5.347], [4.542, 7.228, 8.893], [2.175, 1.933, 7.398], [3.954, 0.924, 10.962], [8.427, 1.279, 10.527], [0.187, 1.387, 9.127], [2.897, 8.795, 14.839], [5.944, 7.46, 8.074], [6.15, 8.318, 6.694], [3.213, 1.821, 12.061], [10.472, 7.022, 11.93], [9.668, 8.114, 9.423], [2.86, 0.692, 9.688], [8.635, 5.38, 7.81], [1.447, 2.0, 5.941], [8.902, 7.261, 12.345], [5.401, 1.668, 10.671], [7.784, 8.066, 11.463], [3.55, 5.178, 17.466], [0.347, 4.314, 10.816], [1.71, 0.561, 5.22], [4.123, 3.284, 9.458], [7.864, 9.613, 11.821], [3.375, 7.465, 6.178], [9.518, 6.581, 5.6], [8.236, 0.652, 12.037], [7.717, 8.217, 6.274], [4.193, 5.793, 9.565], [3.365, 7.484, 7.803], [2.111, 4.739, 6.323], [3.973, 7.601, 14.439], [8.258, 4.146, 8.785], [6.875, 0.624, 7.334], [3.033, 4.495, 7.619], [9.944, 7.774, 7.888], [4.042, 7.718, 12.822], [3.188, 6.229, 14.77], [5.924, 9.937, 6.787], [8.842, 2.826, 8.033], [9.882, 9.653, 9.82], [4.935, 7.755, 5.723], [0.576, 4.932, 6.822], [10.242, 9.147, 5.694], [0.226, 7.33, 10.353], [9.258, 0.552, 9.312], [5.61, 2.668, 9.391], [5.98, 1.523, 8.327], [8.16, 7.731, 9.914], [4.78, 8.479, 11.616], [9.377, 4.299, 10.047], [8.32, 7.834, 16.362], [1.67, 0.915, 8.55], [10.326, 1.927, 6.063], [8.086, 10.448, 8.18], [1.721, 4.536, 9.907], [6.241, 7.749, 11.726], [6.286, 8.895, 17.619], [0.358, 3.1, 17.464], [1.366, 4.65, 23.776], [1.359, 10.141, 18.381], [8.371, 6.095, 22.246], [3.246, 6.641, 17.969], [6.891, 0.653, 18.211], [10.122, 7.652, 19.655], [9.698, 0.662, 12.757], [6.552, 2.833, 15.664], [6.614, 2.26, 21.77], [10.155, 2.125, 19.567], [1.359, 2.207, 23.713], [6.68, 6.449, 17.929], [3.115, 3.503, 23.352], [1.216, 6.198, 20.065], [6.616, 3.51, 23.356], [1.364, 8.749, 19.843], [4.869, 9.901, 23.772], [3.077, 2.274, 19.527], [10.113, 7.502, 21.755], [1.054, 4.728, 18.663], [8.382, 1.347, 20.189], [8.376, 8.775, 19.404], [8.384, 9.836, 17.577], [3.326, 7.809, 19.614], [6.619, 10.23, 21.959], [8.372, 9.907, 23.77], [6.567, 1.966, 19.63], [3.119, 4.974, 21.96], [0.293, 4.431, 14.784], [6.494, 7.734, 19.594], [10.115, 10.229, 21.948], [6.851, 3.679, 18.532], [3.114, 2.252, 21.764], [3.125, 9.176, 17.969], [4.869, 0.844, 22.25], [10.119, 8.756, 23.338], [1.367, 0.841, 22.237], [10.108, 2.256, 21.758], [4.904, 2.225, 18.049], [3.217, 4.2, 18.742], [10.104, 6.236, 17.984], [8.367, 2.214, 23.722], [4.869, 6.092, 22.249], [4.934, 9.026, 19.717], [3.12, 8.755, 23.342], [6.629, 7.508, 21.763], [3.122, 7.501, 21.76], [3.121, 10.226, 21.952], [4.863, 4.653, 23.78], [4.904, 4.81, 16.691], [4.903, 6.489, 20.146], [1.368, 7.459, 23.708], [1.371, 0.9, 20.06], [4.771, 10.438, 17.792], [8.241, 5.187, 18.351], [8.378, 7.464, 23.72], [6.618, 4.98, 21.966], [9.967, 0.631, 18.152], [8.367, 0.848, 22.244], [1.368, 6.087, 22.241], [6.644, 1.009, 14.938], [4.862, 2.21, 23.726], [8.624, 4.52, 16.499], [4.874, 7.46, 23.718], [8.368, 4.658, 23.777], [10.118, 4.974, 21.956], [1.344, 3.313, 19.98], [6.624, 8.757, 23.348], [10.114, 3.504, 23.348], [1.37, 9.901, 23.763], [0.641, 7.089, 15.367], [6.563, 7.567, 16.503], [10.373, 0.885, 14.324], [4.775, 1.16, 20.153], [1.944, 5.025, 14.848], [0.334, 5.451, 12.002], [2.76, 1.093, 17.97], [2.192, 4.756, 16.618], [0.268, 9.832, 15.066], [1.43, 1.632, 14.151], [9.946, 3.493, 16.015], [5.794, 3.37, 17.077], [5.073, 0.267, 15.882], [1.227, 8.476, 14.46], [2.673, 4.037, 13.583], [9.379, 2.03, 15.222], [9.974, 7.386, 16.597], [8.347, 6.351, 20.086], [5.379, 7.6, 15.225], [9.521, 4.024, 19.357], [10.402, 8.722, 17.693], [1.919, 2.655, 12.825], [8.001, 10.405, 15.704]]}, "structure_after_r2SCAN": {"cell_angstrom": [10.5, 10.5, 29.0], "elements": "Si O Si O O O O O O Si O O O O Si Si O Si O Si O O O O Si O Si Si O O Si O O Si Si Si O O O Si O Si O O O Si Si Si Si O O O O O O O O O O O Si Si O O Si O O Si O O O O O O O Hf Hf O O Hf O O O Hf O O Hf O Hf O O Hf O Hf O O Hf Hf O O Hf O O Hf O O O O Hf Hf Hf O O O O O Hf O Hf O O O O O O O O Hf Hf O O O Hf Hf Hf O O O O O O Hf Hf O O Al Ge O Ge O O O O O Ge Ge O Ge O O Al O O O O Ge O", "tags": "00010100001101010001111001111001111101100101001000011001000111011110001111212111112121212121211111221211212122221112212222211211122122121222122211111111111111111111111", "positions_angstrom": [[9.522, 5.212, 6.442], [1.116, 10.161, 7.653], [8.882, 2.516, 6.435], [4.461, 10.089, 11.736], [2.77, 6.05, 5.61], [6.9, 1.23, 12.901], [8.828, 3.955, 5.658], [6.67, 3.954, 9.008], [2.35, 8.626, 5.728], [1.227, 9.735, 6.063], [0.634, 8.083, 12.769], [0.571, 2.933, 11.645], [7.623, 1.512, 6.168], [4.301, 8.333, 10.016], [9.323, 7.994, 6.382], [3.175, 4.584, 9.204], [2.025, 3.406, 5.347], [4.542, 7.228, 8.893], [2.175, 1.933, 7.398], [3.932, 0.934, 10.959], [8.349, 1.281, 10.481], [0.179, 1.355, 9.141], [2.514, 8.787, 14.751], [5.944, 7.46, 8.074], [6.15, 8.318, 6.694], [3.159, 1.794, 12.074], [10.3, 6.998, 11.916], [9.573, 8.094, 9.411], [2.857, 0.697, 9.681], [8.635, 5.38, 7.81], [1.447, 2.0, 5.941], [8.71, 7.195, 12.276], [5.362, 1.697, 10.666], [7.61, 8.015, 11.394], [3.053, 5.196, 17.366], [0.323, 4.32, 10.826], [1.71, 0.561, 5.22], [4.115, 3.303, 9.44], [7.624, 9.583, 11.663], [3.375, 7.465, 6.178], [9.518, 6.581, 5.6], [8.027, 0.606, 11.95], [7.717, 8.217, 6.274], [4.175, 5.812, 9.587], [3.365, 7.484, 7.803], [2.111, 4.739, 6.323], [3.497, 7.562, 14.249], [8.258, 4.146, 8.785], [6.875, 0.624, 7.334], [3.033, 4.495, 7.619], [9.944, 7.774, 7.888], [3.738, 7.766, 12.659], [2.51, 6.287, 14.347], [5.924, 9.937, 6.787], [8.842, 2.826, 8.033], [9.819, 9.62, 9.844], [4.935, 7.755, 5.723], [0.576, 4.932, 6.822], [10.242, 9.147, 5.694], [0.083, 7.254, 10.338], [9.239, 0.533, 9.323], [5.597, 2.678, 9.376], [5.98, 1.523, 8.327], [8.046, 7.71, 9.849], [4.663, 8.481, 11.573], [9.362, 4.305, 10.048], [7.733, 7.827, 16.216], [1.67, 0.915, 8.55], [10.326, 1.927, 6.063], [8.086, 10.448, 8.18], [1.712, 4.549, 9.933], [6.078, 7.666, 11.735], [5.681, 8.846, 17.451], [-0.124, 3.132, 17.273], [0.745, 4.657, 23.615], [0.741, 10.152, 18.2], [7.75, 6.102, 22.084], [2.901, 6.698, 17.8], [6.252, 0.584, 18.121], [9.513, 7.654, 19.501], [9.466, 0.527, 12.696], [6.053, 2.75, 15.499], [5.994, 2.266, 21.609], [9.55, 2.125, 19.43], [0.739, 2.213, 23.552], [6.09, 6.396, 17.774], [2.494, 3.509, 23.191], [0.638, 6.219, 19.891], [5.995, 3.516, 23.195], [0.742, 8.767, 19.681], [4.248, 9.908, 23.611], [2.468, 2.267, 19.357], [9.492, 7.509, 21.594], [0.473, 4.73, 18.51], [7.765, 1.37, 20.034], [7.75, 8.761, 19.284], [7.771, 9.821, 17.459], [2.719, 7.831, 19.455], [5.998, 10.236, 21.798], [7.751, 9.914, 23.609], [5.951, 1.963, 19.464], [2.498, 4.98, 21.799], [-0.118, 4.384, 14.579], [5.878, 7.704, 19.433], [9.495, 10.235, 21.788], [6.301, 3.627, 18.303], [2.493, 2.259, 21.603], [2.498, 9.183, 17.82], [4.248, 0.85, 22.089], [9.498, 8.763, 23.177], [0.746, 0.847, 22.076], [9.487, 2.263, 21.597], [4.318, 2.189, 17.851], [2.666, 4.217, 18.615], [9.512, 6.239, 17.83], [7.746, 2.221, 23.561], [4.248, 6.098, 22.088], [4.334, 9.023, 19.55], [2.5, 8.761, 23.181], [6.008, 7.514, 21.602], [2.502, 7.507, 21.599], [2.5, 10.232, 21.791], [4.242, 4.66, 23.619], [4.315, 4.727, 16.484], [4.298, 6.482, 20.01], [0.748, 7.466, 23.547], [0.768, 0.906, 19.89], [4.173, 10.419, 17.603], [7.672, 5.164, 18.153], [7.758, 7.47, 23.56], [5.997, 4.987, 21.806], [9.337, 0.654, 18.003], [7.746, 0.854, 22.083], [0.747, 6.094, 22.08], [6.119, 0.952, 14.726], [4.241, 2.216, 23.565], [8.133, 4.514, 16.294], [4.253, 7.467, 23.558], [7.748, 4.664, 23.616], [9.497, 4.981, 21.795], [0.752, 3.322, 19.822], [6.003, 8.764, 23.187], [9.494, 3.51, 23.187], [0.749, 9.908, 23.602], [0.101, 7.134, 15.292], [5.997, 7.508, 16.364], [10.073, 0.854, 14.265], [4.153, 1.181, 19.993], [1.532, 4.925, 14.718], [0.276, 5.451, 12.029], [2.142, 1.106, 17.793], [1.667, 4.908, 16.507], [-0.089, 9.851, 15.122], [1.196, 1.431, 14.048], [9.47, 3.51, 15.823], [5.227, 3.305, 16.87], [4.548, 0.226, 15.705], [0.828, 8.477, 14.461], [2.476, 3.805, 13.764], [9.019, 2.007, 15.046], [9.384, 7.399, 16.456], [7.739, 6.314, 19.913], [4.862, 7.433, 15.071], [8.942, 4.008, 19.161], [9.76, 8.725, 17.58], [1.789, 2.51, 12.828], [7.459, 10.44, 15.592]]}, "run_times": ["melt and quench of 2 cells with the learned potential PET-MAD, 64 runs (167 atoms): 1,915 to 5,042 s each on 4 vCPUs (AMD EPYC, Intel Xeon).", "r²SCAN relaxation, 128 runs (167 atoms): 102 to 1,306 s each on 16 vCPUs (AMD EPYC, Intel Xeon).", "HSE06 single point, 4 runs (167 atoms): 376 to 426 s each on 16 vCPUs (AMD EPYC)."]}